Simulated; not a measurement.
{"formula": "CuMoO4", "space_group": "P-1", "property": "surface energy and band edges", "of": {"face": "(0 1 0)", "termination": "O, with MoO at 0.88 Å, Cu at 1.42 Å, O at 1.89 Å, O at 2.00 Å and O at 2.78 Å beneath it as cut"}, "method": {"name": "r²SCAN on a slab, with HSE06 for the band edges that are marked so", "program": "dft", "known_error": "Magnets with a gap are untested, and on ten faces of other crystals ionisation energies were on average 0.8 eV too low in r²SCAN and 0.4 eV off in HSE06, and up to 1.7 and 1.1 too low."}, "notes": ["The slab was started in the crystal's magnetic order, and no other was tried at the face.", "The band edges are the crystal's own, and leave out the face's states in the gap.", "The moments are sizes, for each element's outermost atoms, however deep those lie. Each is within a sphere whose radius is about 0.4 of its atom's shortest bond, so a change in that bond at the face changes the value by that alone.", "The cut isn't flat, but goes round some atoms.", "The slab's atoms weren't shaken in DFT, so any distortion that orders the orbitals at the face may have been missed. In our tests with a U on six faces whose ions have a choice of orbitals, shaking lowered two surface energies, by 12 and 23%.", "The slab is bare and stoichiometric. A learned potential (PET-OMat) chose its cut and starting positions, from which r²SCAN relaxed it, with its middle held. A reconstruction may have been missed.", "The remaining notes are on the crystal's structure and ground state.", "A real form can lie above another if it is made at high pressure or temperature. DFT can also misrank two forms, as r²SCAN puts rutile above anatase, and hcp Co above bcc.", "r²SCAN can choose the wrong magnetic order, or give one to a crystal that really has none."], "caution": "Some of these results are doubtful; see the notes after them.", "structure": {"cell": {"a": 6.279, "b": 8.024, "c": 9.734, "alpha": 103.87, "beta": 103.17, "gamma": 94.8}, "sites": [["Cu", "2i", 0.0722, 0.4723, 0.1669], ["Cu", "2i", 0.2171, 0.2353, 0.9349], ["Cu", "2i", 0.4049, 0.8044, 0.4949], ["Mo", "2i", 0.0833, 0.1211, 0.3893], ["Mo", "2i", 0.2859, 0.8773, 0.1493], ["Mo", "2i", 0.4334, 0.4603, 0.7249], ["O", "2i", 0.0044, 0.074, 0.7727], ["O", "2i", 0.0436, 0.2835, 0.3065], ["O", "2i", 0.0611, 0.7042, 0.0219], ["O", "2i", 0.1386, 0.8917, 0.5251], ["O", "2i", 0.1979, 0.4545, 0.7957], ["O", "2i", 0.2933, 0.024, 0.0496], ["O", "2i", 0.2912, 0.657, 0.3018], ["O", "2i", 0.3191, 0.2438, 0.5582], ["O", "2i", 0.3459, 0.412, 0.1147], ["O", "2i", 0.3748, 0.0314, 0.344], ["O", "2i", 0.3955, 0.6025, 0.6195], ["O", "2i", 0.4731, 0.2225, 0.8601]], "relaxed_in": "r²SCAN", "starting_structure": "a measured one from the Crystallography Open Database", "slab": {"atoms": 108, "thickness_A": 23.1, "surface_cell": {"a": 6.28, "b": 9.73, "gamma": 76.8}}}, "values": {"surface_energy_J_per_m2": 0.47, "ionisation_energy_eV": 7.14, "electron_affinity_eV": 5.98, "ionisation_energy_hse06_eV": 8.3, "electron_affinity_hse06_eV": 4.9, "gap_at_face_eV": 0.71, "empty_surface_states_below_conduction_bottom_eV": 0.45, "tensile_surface_stress_averaged_over_directions_N_per_m": -0.5, "outer_atoms_move_out_from_slab_middle_A": {"O": 0.21}, "moment_within_spheres_of_topmost_atoms_μB": {"Cu": 0.65}, "their_moment_within_spheres_in_the_crystal_μB": {"Cu": 0.62}}, "ground_state": {"method": "r²SCAN", "program": "dft", "energy_above_hull_meV_per_atom": 16, "magnetic_order": "antiferromagnetic", "kind_of_order_is_decided_in_this_method": false}, "notes_on_the_results": {"notes": ["Relaxing moves O atoms by up to 1.5 Å, so the values are of a face that has rearranged, and may no longer end as it was cut.", "The surface energy isn't converged with thickness, or else the two slabs' spins or orbitals are in different states: a thinner slab gives 0.53 J/m².", "The surface stress isn't converged with thickness: a thinner slab gives 0.2 N/m.", "The cut breaks 10.1 Mo–O (2.02 to 2.56 Å) and 6.7 Cu–O (1.90 to 2.46 Å) bonds per nm², besides 3.4 Cu–O (2.59 Å) contacts, for the two new faces together.", "Another cut of this face gives 0.48 J/m².", "The remaining notes are on the crystal's structure and ground state.", "The crystal lies 16 meV per atom above another structure of this formula, a measured one (COD 1535336) in space group P-1 too but with its atoms arranged differently.", "The magnetic order is undecided, since the lowest states are too close to rank with confidence.", "The gap depends on the order: in r²SCAN and on the same k-points, another state, with a net moment of 0.3 μB per formula unit, has a gap that is 0.06 eV narrower.", "Without a U, the gap in r²SCAN of a compound with moments on an open d shell can be several times too narrow."]}, "run_times": {"this_property": ["The learned potential PET-OMat, first guess at the structure, which DFT may not use (36 atoms): 16 s on 4 vCPUs (AMD EPYC).", "The learned potential PET-OMat, screening and relaxations of candidate slabs, 4 runs: from 2.1 min (at most 96 atoms, 1 face) to 18 min (at most 200 atoms, 9 faces) on 16 vCPUs (AMD EPYC), summing to 30 min.", "r²SCAN relaxation in a fixed cell, 10 runs (spin-polarised, cell with vacuum): from 79 s (72 atoms, 6 k-points, 5 steps) to 10 min (108 atoms, 12 k-points, 9 steps) on 16 vCPUs (AMD EPYC), summing to 40 min.", "r²SCAN single point, 18 runs (spin-polarised): from 38 s (36 atoms, 32 k-points) to 6.6 min (108 atoms, 15 k-points, cell with vacuum) on 16 vCPUs, summing to 42 min.", "r²SCAN single point with band energies, 6 runs (spin-polarised): from 30 s (36 atoms, 20 k-points, bands at 1 k-point) to 9.1 min (108 atoms, 20 k-points, bands at 20 k-points, cell with vacuum) on 16 vCPUs (AMD EPYC), summing to 36 min.", "HSE06 single point with band energies (36 atoms, 20 k-points, bands at 7 k-points, spin-polarised): 2.6 min on 32 vCPUs (AMD EPYC).", "HSE06 single point, 3 runs (72 atoms, spin-polarised, cell with vacuum): from 64 min (4 k-points) to 96 min (6 k-points) on 32 vCPUs (AMD EPYC), summing to 3.9 h.", "HSE06 single point, unfinished, 2 runs (72 atoms, spin-polarised, cell with vacuum): 5.0 h (4 k-points) and 5.0 h (6 k-points) on 16 vCPUs (AMD EPYC).", "HSE06 single point, with its SCF unconverged (72 atoms, 6 k-points, spin-polarised, cell with vacuum): 12 min on 32 vCPUs (AMD EPYC).", "Together these used 331 vCPU-hours.", "These runs were for 5 cuts of its faces together."]}}